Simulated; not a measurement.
{"formula": "Nb3Ir2Se10", "space_group": "P-1", "property": "Bader charges", "method": {"name": "r²SCAN+rVV10, with Bader's analysis of the density", "program": "our DFT code", "known_error": "In our tests on over 100 crystals, our DFT code's and VASP's mean charges of an element differed by 0.01 e in the median, and by about 0.3 e at most, in perchlorates, where our DFT code's match a calculation with all the electrons."}, "notes": ["Sites are numbered by element in the order of the structure's list, and are given only where an element's atoms differ by 0.05 e or more.", "A Bader charge is not an oxidation state: in a salt it's usually smaller, and in an alloy it also counts how the atoms share the space.", "Our own script averages the atoms' charges, and gives any maximum of the density on a bond between two like atoms of a non-metal or metalloid to those atoms.", "Electrons between the atoms, as in an electride, count as an atom's unless the density has a maximum there.", "The values leave out spin–orbit coupling."], "values": {"mean_charges_e": {"Ir": 0.14, "Nb": 1.64, "Se": -0.52}, "charges_of_unlike_sites_e": {"Nb1": 1.59, "Nb2": 1.66, "Se1": -0.5, "Se2": -0.53, "Se3": -0.59, "Se4": -0.4, "Se5": -0.58}, "mean_basin_volumes_Å3": {"Ir": 17.1, "Nb": 13.1, "Se": 25.8}}, "structure": {"cell": {"a": 5.857, "b": 7.239, "c": 8.834, "alpha": 109.62, "beta": 109.1, "gamma": 89.69}, "sites": [["Ir", "2i", 0.3712, 0.7943, 0.7918], ["Nb", "1a", 0, 0, 0], ["Nb", "2i", 0.1554, 0.3658, 0.3574], ["Se", "2i", 0.018, 0.9747, 0.6984], ["Se", "2i", 0.1956, 0.4425, 0.6932], ["Se", "2i", 0.229, 0.3518, 0.0897], ["Se", "2i", 0.4038, 0.8616, 0.0992], ["Se", "2i", 0.4092, 0.7317, 0.5036]], "relaxed_in": "r²SCAN+rVV10", "starting_structure": "a calculated one from the Materials Project"}, "ground_state": {"method": "r²SCAN+rVV10", "program": "our DFT code", "energy_above_hull_meV_per_atom": 102, "magnetic_order": "none"}, "run_times": {"this_property": ["Our DFT code, r²SCAN+rVV10 single point with Bader charges (15 atoms, 330 k-points): 34 s on 16 vCPUs (AMD EPYC)."]}}